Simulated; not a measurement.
{"formula": "BaCaMg2Pd", "space_group": "P4/mmm", "property": "plasma frequency and Fermi velocity", "method": {"name": "r²SCAN", "program": "The DFT code and BoltzTraP2 26.3.1", "known_error": "In our tests on 28 metals, its plasma frequencies missed the measured ones by 13% in the median and were mostly too high, most of all in the magnets Fe and FeSn, at 1.7 and 2.6 times the measured."}, "notes": ["BoltzTraP2 interpolated the bands from 322 irreducible k-points. The sums over the Fermi surface are at 300 K, without spin–orbit coupling. The plasma frequency is Drude's, unscreened. All electrons are taken to have one mean free path λ, which isn't calculated. Correlations that make electrons heavier are left out.", "These are the figures of the magnetic order that is given, and can change much with that order.", "The remaining notes are on the crystal's structure and ground state.", "r²SCAN can give a metal moments that are too large, or that the real one lacks, and can choose the wrong order."], "values": {"plasma_frequency_eV": 3.45, "rms_fermi_velocity_1e5_m_per_s": 4.91, "resistivity_times_mean_free_path_1e-16_ohm_m2": 21.9, "lowest_plasma_frequency_eV": 3.38, "highest_plasma_frequency_eV": 3.57, "resistivity_times_mean_free_path_along_best_axis_1e-16_ohm_m2": 19.6, "resistivity_times_mean_free_path_along_worst_axis_1e-16_ohm_m2": 23.2, "spin_polarisation_of_current_percent": 6}, "structure": {"cell": {"a": 5.331, "c": 5.414}, "sites": [["Ba", "1a", 0, 0, 0], ["Ca", "1c", 0.5, 0.5, 0], ["Mg", "2e", 0, 0.5, 0.5], ["Pd", "1d", 0.5, 0.5, 0.5]], "relaxed_in": "r²SCAN", "starting_structure": "a calculated one from the Alexandria database"}, "ground_state": {"method": "r²SCAN", "program": "dft", "energy_above_hull_meV_per_atom": 79, "magnetic_order": "ferromagnetic"}, "notes_on_the_results": {"notes": ["The plasma frequency is 3.38 eV in the ab plane and 3.57 along c, with a root mean square of 3.45.", "The resistivity times λ is 23.2 × 10⁻¹⁶ Ω m² in the ab plane and 19.6 along c, with a harmonic mean of 21.9.", "The mean plasma frequency is 2.52 eV for the majority spin and 2.36 eV for the minority spin, which add in squares. In these sums the two spins have 0.31 and 0.27 states per eV and atom, with root-mean-square velocities of 4.92 and 4.90 × 10⁵ m/s. With one relaxation time, the current's spin polarisation is 6%, in favour of the majority spin."]}, "run_times": {"this_property": ["r²SCAN single point with band energies (5 atoms, 588 k-points, bands at 58 k-points, spin-polarised): 52 s on 4 vCPUs (Intel Xeon).", "r²SCAN single point with band energies, 4 runs (5 atoms, 588 k-points, spin-polarised): from 13 s (bands at 135 k-points) to 23 s (bands at 320 k-points) on 16 vCPUs (Intel Xeon), summing to 69 s.", "BoltzTraP2, band interpolation and Boltzmann transport, 3 runs (5 atoms, 10 bands): from 6 s (58 irreducible k-points) to 8 s (322 irreducible k-points) on 4 vCPUs (AMD EPYC), summing to 22 s.", "Together these used 23 vCPU-minutes."]}}